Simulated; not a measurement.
{"formula": "MgSn(SO4)2", "space_group": "C2/m", "property": "band gap", "method": {"name": "HSE06, without phonons or spin–orbit coupling, but for the values that name the coupling", "program": "dft"}, "notes": ["HSE06's band edges were sought on its k-mesh, at points where the ground state's bands lie at or near their edges, and where its own levels pointed to a narrower gap. So a place that symmetry doesn't fix is usually taken from those bands, and is only rough.", "The change that spin–orbit coupling makes to the gap is from HSE06 made self-consistent with it.", "Coordinates of k are in the reciprocal axes of the conventional cell."], "structure": {"cell": {"a": 8.174, "b": 5.226, "c": 7.344, "beta": 92.96}, "sites": [["Mg", "2a", 0, 0, 0], ["Sn", "2c", 0, 0, 0.5], ["S", "4i", 0.3643, 0, 0.223], ["O", "4i", 0.2382, 0, 0.0764], ["O", "4i", 0.2991, 0, 0.4071], ["O", "8j", 0.0307, 0.2678, 0.7925]], "relaxed_in": "r²SCAN", "starting_structure": "a calculated one from the Alexandria database"}, "values": {"band_gap_eV": 5.4, "gap_type": "indirect", "valence_top_at": "near k = (0.02, 0.41, 0.5)", "conduction_bottom_at": "zone-boundary point k = (0.5, 0.5, 0)", "least_direct_gap_eV": 5.62, "least_direct_gap_at": "zone-boundary point k = (0.5, 0.5, 0)", "band_gap_with_spin_orbit_eV": 5.33, "least_direct_gap_with_spin_orbit_eV": 5.55}, "ground_state": {"method": "r²SCAN", "program": "dft", "energy_above_hull_meV_per_atom": 51, "band_gap_eV": 4.55, "band_gap_with_spin_orbit_eV": 4.48, "magnetic_order": "none"}, "notes_on_the_results": {"on_the_method": {"known_error": "In our tests on crystals other than halides to which it gave 4 to 6 eV, HSE06 missed 14 measured band gaps by 0.4 eV on average, nearly always too narrow, and 28 edges of absorption by as much, either way."}}, "run_times": {"this_property": ["HSE06 single point with band energies, 2 runs (12 atoms): 10 s (24 k-points, bands at 2 k-points) and 15 s (36 k-points, bands at 6 k-points) on 16 vCPUs (AMD EPYC).", "HSE06+SOC single point with band energies (12 atoms, 24 k-points, bands at 2 k-points): 66 s on 16 vCPUs (AMD EPYC).", "Together these used 24 vCPU-minutes."]}}